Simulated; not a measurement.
{"formula": "AgIn(SO4)2", "space_group": "R-3", "property": "spin–orbit splittings at the band edges", "method": {"name": "r²SCAN with spin–orbit coupling", "program": "dft", "known_error": "In our tests on 11 semiconductors with no atom heavier than tellurium, r²SCAN's split-off energies were typically 5% under the measured ones (in Carrier and Wei, arXiv:cond-mat/0403409), while its gaps are usually too narrow, and its spin splittings have had only one test against measurement (Sakano et al., arXiv:1205.3005)."}, "notes": ["The bands, and so the gap, were made self-consistent with spin–orbit coupling, with no atom moved.", "The crystal has an inversion, which with time reversal keeps every level twofold, so no band's spins are split.", "The remaining notes are on the crystal's structure and ground state.", "r²SCAN puts Cu's and Ag's filled d levels too high, so such a compound's gap is typically 0.8 to 1.5 eV too narrow, and can close."], "structure": {"cell": {"a": 4.848, "c": 21.755}, "sites": [["Ag", "3a", 0, 0, 0], ["In", "3b", 0, 0, 0.5], ["S", "6c", 0, 0, 0.2496], ["O", "6c", 0, 0, 0.3162], ["O", "18f", 0.0045, 0.291, 0.2258]], "relaxed_in": "r²SCAN", "starting_structure": "a calculated one from the Alexandria database"}, "values": {"r²SCAN_gap_without_the_coupling_eV": 3.54, "r²SCAN_gap_with_the_coupling_eV": 3.37, "valence_top_at": "Γ", "conduction_bottom_at": "Γ", "valence_spin_splitting_meV": 0, "valence_spin_splitting_coefficient_α_eV_Å": 0, "conduction_spin_splitting_meV": 0, "conduction_spin_splitting_coefficient_α_eV_Å": 0}, "ground_state": {"method": "r²SCAN", "program": "dft", "energy_above_hull_meV_per_atom": 14, "magnetic_order": "none"}, "notes_on_the_results": {"notes": ["Without the coupling, neither edge is a threefold level that lies clear of the other bands, so no split-off energy is given."]}, "run_times": {"this_property": ["r²SCAN+SOC single point with band energies (12 atoms, 81 k-points, with a search for the band edges over many further k-points): 11 s on 16 vCPUs (AMD EPYC)."]}}